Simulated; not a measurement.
{"series": "Loss of I from LaIZ2 as a radical, in the gas", "what_changes": "the ligand Z, which stays", "about": "These values are gathered from the members' own records, and the series may have further members that aren't given here. A pair of members is compared in the methods that have both. The methods disagree on it if two put it in opposite orders, each by more than any stated margin, and it's otherwise too close to tell if one is within that margin. Signs are counted likewise. A percentage is null where the mean size is within the margin. Agreement between methods doesn't show that they're right.", "quantities": [{"quantity": "the reaction's enthalpy at 298 K, in kJ/mol", "methods_and_checks": ["Single points, in Gaussian bases, on PBE0-D3(BJ) structures, with shared vibrational and spin–orbit terms. CCSD(T) is in a triple-zeta basis, with MP2's correction to quadruple zeta. A member may never have been made. The check that follows covers only the members that are marked as within it. On 30 measured transition metals' bond enthalpies (nearly all to F, Cl or methyl, and none of them to Zr or Hf), ωB97M-V is off by a mean of 18 kJ/mol (4.8%), and passes the marks that were set beforehand."], "members": [{"member": "LaCp2I (Z = Cp)", "note": "CCSD(T) is unsure for LaCp2, whose T1 diagnostic is 0.070.", "ωB97M-V": 393.9, "PBE0-D3(BJ)": 387.1, "r²SCAN-D4": 383.6, "ωB97M(2)": 396.3, "CCSD(T)": 402.0}, {"member": "LaCl2I (Z = Cl)", "ωB97M-V": 374.5, "PBE0-D3(BJ)": 373.6, "r²SCAN-D4": 373.6, "ωB97M(2)": 377.0, "CCSD(T)": 373.5}, {"member": "LaI3 (Z = I)", "ωB97M-V": 372.8, "PBE0-D3(BJ)": 372.8, "r²SCAN-D4": 372.5, "ωB97M(2)": 379.2, "CCSD(T)": 373.0}], "agreement": {"margin": 4.0, "all methods": {"on_each_member's_sign": {"agree": 3, "disagree": 0}, "on_each_pair's_order": {"agree": 2, "disagree": 0, "too_close_to_tell": 1}}, "PBE0-D3(BJ) against ωB97M-V": {"on_each_member's_sign": {"agree": 3, "disagree": 0}, "on_each_pair's_order": {"agree": 2, "disagree": 0, "too_close_to_tell": 1}, "mean_difference": -2.57, "mean_absolute_difference_as_percent_of_the_mean_size": 0.7, "mean_absolute_difference_in_changes_between_members_as_percent_of_their_mean_size": 32.2}, "r²SCAN-D4 against ωB97M-V": {"on_each_member's_sign": {"agree": 3, "disagree": 0}, "on_each_pair's_order": {"agree": 2, "disagree": 0, "too_close_to_tell": 1}, "mean_difference": -3.83, "mean_absolute_difference_as_percent_of_the_mean_size": 1.0, "mean_absolute_difference_in_changes_between_members_as_percent_of_their_mean_size": 47.4}, "ωB97M(2) against ωB97M-V": {"on_each_member's_sign": {"agree": 3, "disagree": 0}, "on_each_pair's_order": {"agree": 2, "disagree": 0, "too_close_to_tell": 1}, "mean_difference": 3.77, "mean_absolute_difference_as_percent_of_the_mean_size": 1.0, "mean_absolute_difference_in_changes_between_members_as_percent_of_their_mean_size": 19.0}, "CCSD(T) against ωB97M-V": {"on_each_member's_sign": {"agree": 3, "disagree": 0}, "on_each_pair's_order": {"agree": 2, "disagree": 0, "too_close_to_tell": 1}, "mean_difference": 2.43, "mean_absolute_difference_as_percent_of_the_mean_size": 0.8, "mean_absolute_difference_in_changes_between_members_as_percent_of_their_mean_size": 43.1}}}, {"quantity": "the length of the bond that breaks, in Å", "methods_and_checks": ["Relaxed in PBE0-D3(BJ), in the DFT code. On 33 measured gas-phase bond lengths, PBE0-D3(BJ) is off by a mean of 0.009 Å (0.5%), and passes the marks that were set beforehand."], "members": [{"member": "LaCp2I (Z = Cp)", "PBE0-D3(BJ)": 3.041}, {"member": "LaCl2I (Z = Cl)", "PBE0-D3(BJ)": 2.97}, {"member": "LaI3 (Z = I)", "PBE0-D3(BJ)": 2.948}]}]}